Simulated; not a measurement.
{"formula": "TbMnB4", "space_group": "Pbam", "property": "magnetic moments under pressure", "method": {"name": "r²SCAN, from cells of slightly less and more volume with the shape and atoms relaxed, at 0 K", "program": "our DFT code", "known_error": "In our tests of r²SCAN on three strongly magnetic metals, the net moment's fall with pressure was within 12% of the measured one in two of them, but three times too small in YFe₂, and in 29 crystals whose d ln m/d ln V was 1 or more, another meta-GGA found no magnetic order in half, and typically differed by a factor of two in the rest; none of those tests used our PAW files with 4f in the core."}, "notes": ["The remaining notes are on the crystal's structure and ground state.", "Tb is calculated as trivalent, with its 4f electrons held in the core, so their moment and levels are left out. Its PAW file is pslibrary's, regenerated with an added f projector that was set by agreement with VASP.", "r²SCAN can give a metal moments that are too large, or that the real one lacks, and can choose the wrong order."], "values": {"log_moment_slope_with_log_volume": 2.45, "hydrostatic_bulk_modulus_GPa": 186}, "structure": {"cell": {"a": 5.952, "b": 11.537, "c": 3.418}, "sites": [["Tb", "4g", 0.1267, 0.1508, 0], ["Mn", "4g", 0.1326, 0.4139, 0], ["B", "4h", 0.0235, 0.6906, 0.5], ["B", "4h", 0.1121, 0.5465, 0.5], ["B", "4h", 0.1378, 0.9676, 0.5], ["B", "4h", 0.2163, 0.8151, 0.5]], "relaxed_in": "r²SCAN", "starting_structure": "a calculated one from the Materials Project"}, "ground_state": {"method": "r²SCAN", "program": "our DFT code", "energy_above_hull_meV_per_atom": 0, "magnetic_order_without_4f_moments": "antiferromagnetic"}, "notes_on_the_results": {"notes": ["With 2% less and more volume (steps of 0.02 in ln V), and the shape and atoms relaxed, in the same magnetic order, the pressure changes by +3.90 and −3.55 GPa, which is a bulk modulus of 186 GPa. Each 1% of volume changes a by 0.28%, b by 0.29% and c by 0.43%.", "The integral of the spin density's size, which is 0.47 μB per atom, changes by −4.91% when squeezed and by +4.91% when stretched, so d ln m/d ln V is 2.45."]}, "run_times": {"this_property": ["Our DFT code, r²SCAN relaxation in a fixed cell, 7 runs (48 atoms, 216 k-points, spin-polarised): from 2.1 min (2 steps) to 4.6 min (4 steps) on 16 vCPUs (AMD EPYC), summing to 20 min."]}}